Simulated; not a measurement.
{"material": "amorphous SiO₂/largely crystalline HfO₂ with an oxide layer of 50% Mg and 50% Nb", "family": "dipole layers between amorphous silica and largely crystalline hafnia", "design": {"dopant": "Nb", "codopant": "Mg", "share": 50}, "added_cations_1e14_per_cm2": {"Mg": 3.63, "Nb": 3.63}, "method": "Learned potentials made this structure. NEP89 quenched the two films, and PET-MAD relaxed them, and then, with every mass set to 25 u, melted the middle of the stack at 5000 K, held it at 3200 K for 4.5 ps, cooled it to 1400 K in 9 ps and then to 100 K, and relaxed it. r²SCAN at 500 eV (PAW, Γ point, dipole correction) then relaxed it for up to 12 steps, towards 0.12 eV/Å. Atoms tagged 0 stayed where the potentials put them, and those tagged 2 moved as one body. The undoped stacks' and crystalline oxides' values were calculated beforehand in the DFT code, with the same PAW files. A threshold shift is the vacuum step of a blank, which is the same stack with a layer of HfO₂, less this stack's.", "check_against_measurements": "This method missed its check: for six elements, differences between mean shifts were 0.32 V off, where 0.25 was allowed and predicting no change gives 0.44. That supports a large change's direction, and not its size. The other quantities are unchecked. No measured shift was compared for Nb.", "limits": "There is no silicon channel, gate metal or fixed charge, and the layer was put at the interface by hand. The potentials have no explicit long-range electrostatics. PET-MAD's energies favour large dipoles more than r²SCAN's do, so it probably exaggerates differences between layers. The slab's free faces can set its gap. The melt's height is fixed by an assumed volume for each oxide, which the added thickness mostly repeats.", "note": "This is one small glass. Its step scatters from glass to glass by 0.6 to 1.2 V, depending on the layer, so only the mean of many is a prediction. A state's shares are as the DFT code divides it among the atoms, and another division would give other shares.", "zero_of_the_shifts": "The blank only adds HfO₂ to HfO₂, which should shift nothing, yet its vacuum step lies 0.26 ± 0.05 V from that of the stack with no layer, for an unknown cause. So the zero of these shifts is unsure by about that much, and those from the blank were mostly more negative than the measured ones. This layer's mean shift is negative from the blank and positive from the stack with no layer, so the calculation doesn't show which way it moves a threshold.", "threshold_shift_of_all_cells_V": {"mean": -0.062, "standard_error": 0.082, "cells": 128, "mean_from_the_stack_with_no_layer": 0.203}, "r2SCAN": {"vacuum_step_hafnia_less_silica_eV": -0.756, "slab_gap_eV": 3.63, "highest_filled_state_shares": {"O": 0.95, "Si": 0.0, "Hf": 0.04, "Nb": 0.01, "Mg": 0.0}, "lowest_empty_state_shares": {"O": 0.29, "Si": 0.0, "Hf": 0.06, "Nb": 0.64, "Mg": 0.01}, "threshold_shift_V": -0.54, "largest_force_left_eV_per_angstrom": 0.116, "dopants": {"Mg": {"effective_coordination_number": 4.44, "oxygen_bond_angstrom": 2.032, "share_of_its_oxygens_on_Si": 0.25, "share_of_its_oxygens_on_Hf": 0.56}, "Nb": {"effective_coordination_number": 4.17, "oxygen_bond_angstrom": 1.885, "share_of_its_oxygens_on_Si": 0.06, "share_of_its_oxygens_on_Hf": 0.56}}, "Si_O_Si_bridges": 46, "oxygens_on_one_Si": 4, "O_O_bonds": 0}, "structure_from_the_learned_potentials": {"cell_angstrom": [10.5, 10.5, 29.0], "elements": "O O Si O O O O Si O O O Si O O O Si O Si Si O O O O O O O Si O Si Si O O O Si O O Si O Si O Si O O O O Si O O Si O Si O O O O Si O O Si O O Si Si O O Si Si O Si Si O O O O Hf O O O O O O O O O Hf Hf O Hf Hf O O Hf O Hf O O O Hf O Hf Hf O O O O O O Hf Hf O O O Hf Hf O O Hf O Hf O O Hf O O O Hf O O O O Hf Hf O Hf O O O Hf O O O O Hf Hf Nb Nb Mg O O O O O O O Nb O Mg O O O O O O Nb Mg Mg", "tags": "1000100110000110010010110010011010101111100110011111001110000100111100112212111222122212111221121121212122212211121212112222122111122211211121211111111111111111111111", "positions_angstrom": [[6.369, 9.071, 9.969], [10.329, 9.98, 5.527], [3.38, 1.358, 6.23], [6.757, 5.049, 8.424], [0.619, 9.355, 10.06], [6.169, 8.656, 5.727], [4.841, 9.188, 7.91], [3.336, 8.746, 11.864], [4.184, 7.39, 12.308], [3.032, 5.545, 5.302], [8.821, 7.913, 5.603], [7.364, 7.682, 6.271], [7.902, 3.769, 6.455], [8.291, 7.492, 10.356], [3.56, 2.212, 10.723], [0.332, 0.782, 6.346], [10.494, 8.426, 7.636], [4.237, 2.069, 9.243], [10.331, 9.633, 8.725], [9.469, 2.91, 8.452], [9.273, 4.089, 10.86], [4.723, 3.605, 9.052], [4.967, 5.929, 10.306], [5.288, 0.849, 9.466], [10.488, 4.592, 6.747], [1.016, 7.548, 5.337], [10.283, 3.422, 9.786], [3.54, 8.05, 5.965], [9.413, 3.357, 6.891], [4.441, 5.829, 11.842], [10.15, 2.466, 13.239], [0.295, 0.471, 7.949], [0.545, 2.291, 10.668], [10.304, 8.426, 6.005], [5.548, 5.471, 12.98], [1.853, 0.997, 5.91], [0.521, 9.226, 11.664], [7.303, 8.388, 12.831], [3.503, 3.027, 12.139], [7.562, 3.731, 13.131], [0.718, 1.857, 12.265], [9.912, 2.078, 6.024], [6.963, 6.157, 5.967], [6.717, 4.182, 10.832], [0.843, 4.547, 9.224], [3.625, 4.202, 6.068], [1.872, 6.428, 7.468], [1.812, 8.291, 11.952], [7.721, 8.541, 9.284], [3.825, 9.309, 10.432], [5.777, 4.686, 9.622], [0.712, 0.209, 12.273], [3.558, 1.579, 7.837], [3.666, 2.724, 5.379], [4.86, 2.975, 13.11], [5.034, 9.746, 9.416], [2.211, 2.352, 12.824], [4.324, 0.111, 5.764], [2.386, 6.914, 5.984], [5.187, 4.408, 6.436], [7.48, 7.823, 7.87], [8.388, 7.606, 11.987], [4.714, 9.126, 6.308], [2.556, 3.998, 7.292], [9.797, 8.387, 12.263], [8.022, 4.544, 11.73], [5.982, 4.041, 13.678], [8.718, 0.115, 14.766], [6.7, 4.818, 6.813], [1.29, 4.928, 7.704], [8.377, 5.997, 12.341], [8.75, 9.775, 9.088], [6.364, 5.642, 23.633], [1.114, 8.396, 21.873], [2.872, 3.173, 18.44], [1.106, 5.669, 21.681], [1.524, 6.331, 15.013], [2.845, 1.808, 19.928], [9.359, 0.136, 17.529], [4.618, 8.398, 21.861], [4.617, 0.423, 21.676], [6.365, 0.392, 23.629], [6.607, 1.66, 19.36], [2.862, 5.644, 23.627], [9.867, 9.516, 22.17], [8.113, 1.679, 23.266], [2.735, 4.504, 19.953], [8.113, 6.928, 23.263], [1.015, 0.812, 19.536], [6.916, 9.527, 16.831], [9.77, 6.993, 19.404], [4.614, 1.681, 23.26], [4.613, 3.147, 21.87], [7.448, 5.747, 16.074], [6.349, 4.392, 19.957], [9.864, 8.081, 23.698], [4.602, 7.319, 18.04], [8.248, 0.411, 19.584], [6.362, 8.084, 23.685], [4.576, 5.913, 19.548], [4.614, 6.933, 23.254], [6.181, 9.776, 20.06], [6.362, 2.834, 23.694], [4.457, 1.995, 18.026], [1.11, 3.144, 21.87], [9.861, 5.639, 23.633], [8.12, 8.393, 21.873], [10.046, 8.682, 18.203], [9.859, 4.263, 22.163], [9.861, 2.832, 23.691], [6.328, 6.938, 19.962], [7.45, 6.739, 17.777], [8.034, 5.714, 19.517], [2.861, 4.264, 22.163], [9.297, 5.298, 15.403], [2.867, 8.083, 23.684], [2.924, 8.52, 18.276], [9.867, 0.391, 23.642], [6.215, 3.199, 18.135], [1.23, 7.33, 17.81], [2.862, 2.833, 23.69], [2.867, 9.516, 22.159], [8.12, 0.418, 21.685], [4.615, 5.668, 21.678], [10.093, 9.822, 20.085], [1.112, 1.68, 23.262], [2.868, 0.392, 23.627], [9.591, 2.621, 16.125], [1.286, 9.856, 18.118], [6.617, 1.863, 16.51], [6.315, 8.412, 18.471], [6.364, 4.265, 22.164], [8.11, 3.14, 21.87], [1.111, 6.93, 23.262], [9.853, 4.55, 19.978], [8.188, 8.982, 18.935], [8.111, 5.668, 21.681], [0.998, 5.91, 19.516], [4.578, 4.503, 18.031], [2.778, 7.019, 19.735], [1.11, 0.421, 21.681], [3.064, 9.722, 19.972], [6.371, 9.516, 22.159], [4.598, 0.64, 19.608], [5.629, 0.319, 16.296], [0.352, 6.261, 16.257], [9.944, 3.315, 18.157], [1.219, 2.203, 17.97], [3.585, 9.737, 13.107], [4.67, 9.907, 17.925], [7.969, 4.269, 17.858], [6.228, 4.301, 15.245], [9.693, 1.806, 19.537], [3.026, 8.824, 16.051], [9.905, 0.822, 15.886], [5.701, 9.906, 14.683], [7.751, 8.944, 15.023], [9.689, 7.864, 16.314], [0.85, 4.86, 17.689], [1.093, 0.24, 15.119], [6.722, 7.23, 15.121], [3.317, 4.659, 11.895], [3.794, 1.018, 15.644], [2.849, 10.175, 14.887], [9.209, 3.534, 14.447], [5.623, 8.093, 13.729]]}, "structure_after_r2SCAN": {"cell_angstrom": [10.5, 10.5, 29.0], "elements": "O O Si O O O O Si O O O Si O O O Si O Si Si O O O O O O O Si O Si Si O O O Si O O Si O Si O Si O O O O Si O O Si O Si O O O O Si O O Si O O Si Si O O Si Si O Si Si O O O O Hf O O O O O O O O O Hf Hf O Hf Hf O O Hf O Hf O O O Hf O Hf Hf O O O O O O Hf Hf O O O Hf Hf O O Hf O Hf O O Hf O O O Hf O O O O Hf Hf O Hf O O O Hf O O O O Hf Hf Nb Nb Mg O O O O O O O Nb O Mg O O O O O O Nb Mg Mg", "tags": "1000100110000110010010110010011010101111100110011111001110000100111100112212111222122212111221121121212122212211121212112222122111122211211121211111111111111111111111", "positions_angstrom": [[6.4, 9.071, 9.974], [10.329, 9.98, 5.527], [3.38, 1.358, 6.23], [6.757, 5.049, 8.424], [0.677, 9.24, 9.991], [6.169, 8.656, 5.727], [4.841, 9.188, 7.91], [3.396, 8.644, 11.841], [4.248, 7.294, 12.351], [3.032, 5.545, 5.302], [8.821, 7.913, 5.603], [7.364, 7.682, 6.271], [7.902, 3.769, 6.455], [8.251, 7.4, 10.35], [3.476, 2.171, 10.651], [0.332, 0.782, 6.346], [10.494, 8.426, 7.636], [4.239, 2.058, 9.23], [10.331, 9.633, 8.725], [9.469, 2.91, 8.452], [9.327, 3.95, 10.866], [4.723, 3.605, 9.052], [5.02, 5.87, 10.353], [5.286, 0.836, 9.47], [10.488, 4.592, 6.747], [1.016, 7.548, 5.337], [10.333, 3.344, 9.77], [3.54, 8.05, 5.965], [9.413, 3.357, 6.891], [4.443, 5.732, 11.864], [10.038, 2.182, 13.039], [0.295, 0.471, 7.949], [0.588, 2.149, 10.558], [10.304, 8.426, 6.005], [5.533, 5.312, 13.017], [1.853, 0.997, 5.91], [0.612, 9.049, 11.59], [7.433, 8.145, 12.946], [3.428, 2.945, 12.08], [7.535, 3.537, 13.083], [0.718, 1.67, 12.15], [9.912, 2.078, 6.024], [6.963, 6.157, 5.967], [6.76, 4.074, 10.799], [0.864, 4.507, 9.22], [3.625, 4.202, 6.068], [1.872, 6.428, 7.468], [1.894, 8.088, 11.836], [7.735, 8.501, 9.304], [3.875, 9.211, 10.408], [5.811, 4.642, 9.633], [0.786, 0.035, 12.177], [3.558, 1.579, 7.837], [3.666, 2.724, 5.379], [4.818, 2.808, 12.978], [5.058, 9.727, 9.42], [2.134, 2.294, 12.76], [4.324, 0.111, 5.764], [2.386, 6.914, 5.984], [5.187, 4.408, 6.436], [7.48, 7.823, 7.87], [8.462, 7.436, 11.974], [4.714, 9.126, 6.308], [2.556, 3.998, 7.292], [9.891, 8.191, 12.176], [8.065, 4.375, 11.724], [5.947, 3.809, 13.606], [8.941, -0.479, 14.798], [6.7, 4.818, 6.813], [1.29, 4.928, 7.704], [8.43, 5.828, 12.308], [8.767, 9.739, 9.136], [6.418, 4.937, 23.572], [1.168, 7.691, 21.811], [2.936, 2.463, 18.365], [1.16, 4.963, 21.62], [1.593, 5.589, 14.974], [2.888, 1.116, 19.854], [9.456, -0.494, 17.537], [4.672, 7.693, 21.8], [4.671, -0.282, 21.615], [6.419, -0.313, 23.567], [6.703, 0.977, 19.292], [2.916, 4.938, 23.566], [9.921, 8.811, 22.109], [8.167, 0.974, 23.204], [2.768, 3.801, 19.871], [8.167, 6.223, 23.202], [1.058, 0.135, 19.491], [6.963, 8.952, 16.714], [9.824, 6.318, 19.343], [4.668, 0.976, 23.198], [4.667, 2.441, 21.809], [7.498, 5.137, 16.061], [6.412, 3.717, 19.912], [9.918, 7.376, 23.636], [4.668, 6.647, 17.965], [8.32, -0.255, 19.529], [6.416, 7.378, 23.623], [4.624, 5.243, 19.482], [4.668, 6.228, 23.193], [6.236, 9.086, 20.003], [6.416, 2.128, 23.633], [4.58, 1.312, 18.044], [1.164, 2.438, 21.808], [9.915, 4.934, 23.572], [8.174, 7.688, 21.811], [10.108, 8.023, 18.156], [9.913, 3.558, 22.102], [9.915, 2.126, 23.629], [6.377, 6.276, 19.89], [7.545, 6.12, 17.744], [8.098, 5.057, 19.472], [2.915, 3.559, 22.102], [9.327, 4.693, 15.379], [2.922, 7.377, 23.623], [2.974, 7.847, 18.173], [9.922, -0.315, 23.581], [6.288, 2.548, 18.121], [1.266, 6.664, 17.751], [2.916, 2.127, 23.629], [2.921, 8.81, 22.098], [8.174, -0.288, 21.624], [4.669, 4.963, 21.616], [10.15, 9.132, 20.028], [1.166, 0.974, 23.201], [2.923, -0.314, 23.565], [9.668, 2.029, 16.082], [1.345, 9.191, 18.071], [6.656, 1.307, 16.411], [6.373, 7.759, 18.396], [6.418, 3.559, 22.103], [8.165, 2.434, 21.809], [1.165, 6.225, 23.2], [9.909, 3.872, 19.915], [8.236, 8.33, 18.844], [8.166, 4.962, 21.62], [1.057, 5.223, 19.458], [4.638, 3.824, 17.984], [2.833, 6.326, 19.646], [1.164, -0.284, 21.62], [3.129, 9.022, 19.906], [6.425, 8.81, 22.098], [4.651, -0.062, 19.584], [5.644, -0.24, 16.348], [0.414, 5.601, 16.204], [9.993, 2.666, 18.138], [1.255, 1.525, 17.897], [3.479, 9.721, 13.008], [4.738, 9.239, 17.885], [8.021, 3.637, 17.808], [6.15, 3.863, 15.193], [9.76, 1.144, 19.53], [3.003, 8.215, 16.017], [10.094, 0.248, 15.931], [5.281, 9.277, 14.776], [8.202, 8.239, 15.162], [9.762, 7.288, 16.222], [0.875, 4.204, 17.614], [1.251, -0.227, 15.069], [6.956, 6.687, 15.114], [3.298, 4.588, 11.872], [3.796, 0.538, 15.83], [3.028, 9.669, 14.918], [9.138, 2.943, 14.438], [5.81, 7.588, 13.824]]}, "run_times": ["melt and quench of 2 cells with the learned potential PET-MAD, 64 runs (166 atoms): 3,460 to 5,289 s each on 4 vCPUs (AMD EPYC).", "r²SCAN relaxation, 128 runs (166 atoms): 103 to 1,461 s each on 16 vCPUs (AMD EPYC, Intel Xeon).", "HSE06 single point, 4 runs (166 atoms): 423 to 511 s each on 16 vCPUs (AMD EPYC)."]}